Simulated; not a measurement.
{"formula": "BaSn(AsO4)2", "space_group": "P-3", "property": "spin–orbit splittings at the band edges", "method": {"name": "r²SCAN with spin–orbit coupling", "program": "dft", "known_error": "In our tests on 11 semiconductors with no atom heavier than tellurium, r²SCAN's split-off energies were typically 5% under the measured ones (in Carrier and Wei, arXiv:cond-mat/0403409), while its gaps are usually too narrow, and its spin splittings have had only one test against measurement (Sakano et al., arXiv:1205.3005)."}, "notes": ["The bands, and so the gap, were made self-consistent with spin–orbit coupling, with no atom moved.", "The crystal has an inversion, which with time reversal keeps every level twofold, so no band's spins are split.", "The remaining notes are on the crystal's structure and ground state.", "The gap in r²SCAN is typically 20 to 30% too narrow, by our tests."], "caution": "The crystal's structure or ground state is in some doubt; see the notes after the results.", "structure": {"cell": {"a": 5.073, "c": 7.927}, "sites": [["Ba", "1a", 0, 0, 0], ["Sn", "1b", 0, 0, 0.5], ["As", "2d", "1/3", "2/3", 0.274], ["O", "2d", "1/3", "2/3", 0.0647], ["O", "6g", 0.0359, 0.3307, 0.3392]], "relaxed_in": "r²SCAN", "starting_structure": "a calculated one from the Alexandria database"}, "values": {"r²SCAN_gap_without_the_coupling_eV": 3.64, "r²SCAN_gap_with_the_coupling_eV": 3.62, "valence_top_at": "A", "conduction_bottom_at": "Γ", "valence_spin_splitting_meV": 0, "valence_spin_splitting_coefficient_α_eV_Å": 0, "conduction_spin_splitting_meV": 0, "conduction_spin_splitting_coefficient_α_eV_Å": 0}, "ground_state": {"method": "r²SCAN", "program": "dft", "energy_above_hull_meV_per_atom": 14, "magnetic_order": "none"}, "notes_on_the_results": {"notes": ["Without the coupling, neither edge is a threefold level that lies clear of the other bands, so no split-off energy is given.", "The remaining notes are on the crystal's structure and ground state.", "The crystal lies 14 meV per atom above another structure of this formula, one from OQMD in space group C2/m."]}, "run_times": {"this_property": ["r²SCAN+SOC single point with band energies (12 atoms, 75 k-points, with a search for the band edges over many further k-points): 10 s on 16 vCPUs (AMD EPYC)."]}}